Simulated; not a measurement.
{"formula": "AgVO3", "space_group": "R-3", "property": "band gap under pressure", "method": {"name": "r²SCAN, from cells of slightly less and more volume with the shape and atoms relaxed, at 0 K", "program": "dft", "known_error": "In our tests of r²SCAN on nine mostly stiff crystals without moments, the gap's dE/d ln V was on average 1.0 eV from the measured one and its dE/dP 7 meV per GPa, though a soft crystal's error per GPa can be many times that."}, "notes": ["The remaining notes are on the crystal's structure and ground state.", "r²SCAN puts Cu's and Ag's filled d levels too high, so such a compound's gap is typically 0.8 to 1.5 eV too narrow, and can close."], "values": {"gap_slope_with_pressure_meV_per_GPa": -17.1, "gap_slope_with_log_volume_eV": 2.01, "least_direct_gap_slope_with_log_volume_eV": 1.5, "hydrostatic_bulk_modulus_GPa": 117}, "structure": {"cell": {"a": 5.025, "c": 16.282}, "sites": [["Ag", "6c", 0, 0, 0.1456], ["V", "6c", 0, 0, 0.3526], ["O", "18f", 0.003, 0.3889, 0.9342]], "relaxed_in": "r²SCAN", "starting_structure": "a calculated one from the Open Quantum Materials Database"}, "ground_state": {"method": "r²SCAN", "program": "dft", "energy_above_hull_meV_per_atom": 24, "band_gap_eV": 1.66, "magnetic_order": "none"}, "notes_on_the_results": {"notes": ["With 2% less and more volume (steps of 0.02 in ln V), and the shape and atoms relaxed, the pressure changes by +2.49 and −2.21 GPa, which is a bulk modulus of 117 GPa. Each 1% of volume changes a by 0.23% and c by 0.54%.", "The r²SCAN gap changes by −40 meV when squeezed and by +41 meV when stretched, so dE/d ln V is 2.01 eV and dE/dP is −17.1 meV per GPa.", "The least direct gap changes by −30 meV when squeezed and by +29 meV when stretched, so its dE/d ln V is 1.50 eV and its dE/dP is −12.7 meV per GPa.", "The remaining notes are on the crystal's structure and ground state.", "The crystal lies 24 meV per atom above another structure of this formula, one from the Materials Project in space group Cm."]}, "run_times": {"this_property": ["r²SCAN relaxation in a fixed cell, 5 runs (10 atoms, 400 k-points): from 4 s (2 steps) to 20 s (5 steps) on 16 vCPUs, summing to 57 s.", "r²SCAN single point with band energies, 3 runs (10 atoms, 81 k-points, bands at 52 k-points): 12 to 14 s each on 4 vCPUs (Intel Xeon), summing to 38 s.", "Together these used 18 vCPU-minutes."]}}